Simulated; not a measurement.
{"formula": "TlPa(BO3)2", "space_group": "C2/c", "property": "relaxed structure and formation energy", "method": {"name": "r²SCAN", "program": "dft", "known_error": "On compounds of Pa to Cm in our tests, with or without rVV10, it missed over 50 measured formation enthalpies by 0.07 to 0.08 eV per atom and 147 volumes by 2.2% on average. Its competing phases and elements may have used any of our builds. Put on one zero, their energies agreed within 0.13 meV per atom in nine of ten, but about one magnetic run in fifty ended in another state."}, "notes": ["A learned potential took the relaxation's first steps, and DFT finished it. No distortion of lower symmetry was looked for, except any that an order of spins or orbitals brings, so the crystal may be unstable against one.", "The values with spin–orbit coupling rest on a further run, with no atom moved. All the others leave it out. With Pa to Cm we haven't tested the coupling's effect on the formation energy against measurement, and it can differ much between functionals and between programs.", "The hull is built from a list of measured and predicted phases of these elements, in the same method. Most of those were relaxed by a learned potential and then loosely by DFT, which in a few left the potential's cell as it was.", "In our tests the cohesive energies of Th to Cm missed by up to 1 eV per atom.", "Without spin–orbit coupling, which lowers free atoms of Tl, Pb, Bi and Po, the cohesive energy is too high.", "A label such as O1 counts that element's sites, in the structure's order.", "Our list of phases has no other structure of this formula, so none was compared.", "Few compounds of Pa have been made, so a missing competing phase is likelier than usual.", "Protactinium has no stable isotope, so this crystal is radioactive.", "Where empty 5f levels set the gap, that in r²SCAN can be far narrower than a hybrid functional's, and we haven't tested it against measurement.", "With spin–orbit coupling a gap in r²SCAN is usually too narrow, so it needn't be nearer the real one than the gap without."], "values": {"formation_energy_eV_per_atom": -2.758, "energy_above_hull_meV_per_atom": 42, "cohesive_energy_eV_per_atom": 6.55, "band_gap_eV": 3.36, "gap_is_direct": false, "least_direct_gap_eV": 3.38, "density_g_per_cm3": 6.17, "volume_Å3_per_atom": 14.89, "magnetic_order": "none", "formation_energy_with_spin_orbit_eV_per_atom": -2.751, "band_gap_with_spin_orbit_eV": 3.25, "least_direct_gap_with_spin_orbit_eV": 3.25, "dimensions_of_bonding": 3, "is_polar": false, "nearest_neighbours_Å": {"B–O": 1.37, "Pa–O": 2.17, "Tl–O": 2.75}, "neighbours": {"Tl": "8 O at 2.75 to 3.16 Å [2 more O at 3.72 Å]", "Pa": "6 O (4 at 2.17 and 2 at 2.20 Å) [PaO₆ octahedron, angles 85 to 94°]", "B": "3 O (2 at 1.37 and 1 at 1.38 Å)", "O1": "1 B at 1.38 Å, 1 Pa at 2.17 Å and 1 Tl at 2.75 Å", "O2": "1 B at 1.37 Å, 1 Pa at 2.20 Å and 2 Tl at 3.13 and 3.16 Å", "O3": "1 B at 1.37 Å, 1 Pa at 2.17 Å and 1 Tl at 2.97 Å"}, "shortest_distances_of_other_pairs_Å": {"Tl–B": 3.32}, "lowest_mixture_of_other_formulas": [{"formula": "Tl2B4O7", "space_group": "P-1", "share_of_atoms": 0.65, "formation_energy_eV_per_atom": -2.235, "structure_is_from": "the Materials Project"}, {"formula": "Pa2O5", "space_group": "R-3m", "share_of_atoms": 0.35, "formation_energy_eV_per_atom": -3.848, "structure_is_from": "our own calculations"}], "energy_above_that_mixture_meV_per_atom": 42}, "structure": {"cell": {"a": 8.77, "b": 10.065, "c": 6.974, "beta": 104.6}, "sites": [["Tl", "4e", 0, 0.1041, 0.25], ["Pa", "4e", 0, 0.6747, 0.25], ["B", "8f", 0.2018, 0.3929, 0.2073], ["O", "8f", 0.0902, 0.3227, 0.0695], ["O", "8f", 0.1591, 0.1674, 0.7], ["O", "8f", 0.1744, 0.4772, 0.7479]], "relaxed_in": "r²SCAN", "before_relaxation": {"source": "a calculated one from the Alexandria database", "space_group": "C2/c", "cell": {"a": 8.958, "b": 10.044, "c": 7.248, "beta": 105.98}, "sites": [["Tl", "4e", 0, 0.1078, 0.25], ["Pa", "4e", 0, 0.6751, 0.25], ["B", "8f", 0.2018, 0.3946, 0.1994], ["O", "8f", 0.0912, 0.3244, 0.0613], ["O", "8f", 0.1581, 0.165, 0.711], ["O", "8f", 0.1724, 0.4764, 0.7451]]}}, "notes_on_the_results": {"notes": ["Through its 8 O, Tl shares edges with 2 Tl, 3 Pa and 2 B, and corners with 2 Pa and 4 B. Through its 6 O, Pa shares edges with 3 Tl, and corners with 2 Tl and 6 B. Through its 3 O, B shares an edge with 1 Tl, and corners with 2 Tl and 3 Pa.", "The formation energy is relative to hcp Tl, tetragonal Pa, α-rhombohedral B and O₂ molecules.", "No moments survive from a start with parallel spins.", "The band gap is indirect, from the zone-boundary point k = (0.5, 0.5, 0) to the zone-boundary point k = (0, 1, 0). The least direct gap lies at a point near k = (0.58, 0.33, 0.07). Here k is in the reciprocal axes of the conventional cell."]}, "run_times": {"relaxation_and_ground_state": ["The learned potential PET-MAD, first guess at the structure, which DFT may not use (20 atoms): 21 s on 4 vCPUs (AMD EPYC).", "r²SCAN single point, 2 runs (20 atoms): 5 s (24 k-points) and 41 s (36 k-points, spin-polarised) on 4 vCPUs.", "r²SCAN relaxation, 2 runs (20 atoms): 13 s (36 k-points, 9 steps) and 17 s (147 k-points, 2 steps) on 16 vCPUs (Intel Xeon).", "r²SCAN single point with band energies, 2 runs (20 atoms, 36 k-points): 9 s (bands at 27 k-points) and 12 s (bands at 74 k-points) on 16 vCPUs (Intel Xeon).", "r²SCAN+SOC single point with band energies, 2 runs (20 atoms, 24 k-points): 16 s (bands at 14 k-points) and 16 s (with a search for the band edges over many further k-points) on 16 vCPUs (Intel Xeon).", "Together these used 27 vCPU-minutes."]}}